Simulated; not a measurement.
{"reaction": "Ge(OH) → Ge + OH", "what": "Loss of OH from hydroxogermanium as a radical, in the gas", "ligands": {"OH": "hydroxo"}, "about": "Each species is calculated as one uncharged molecule in vacuum, in its lowest form found, whatever its form in a real solid, liquid or vapour. Molecules are chosen to fill series, and some have never been made.", "series": ["Loss of OH from M(OH) as a radical, in the gas", "Loss of X from GeX as a radical, in the gas", "Loss of OH from Ge(OH)ₙ as a radical, in the gas"], "method": {"program": "The DFT code, in Gaussian basis sets, with all electrons and scalar relativity (X2C).", "structures": "Shapes, conformers and spins were searched with the learned potential OrbMol-v2. The lowest few of each spin were then relaxed in PBE0-D3(BJ), which also gave the harmonic vibrations. That used x2c-TZVPPall on C and H, and the energies' basis on other atoms.", "energies": "Single points on those structures, each with a search for lower electronic states, in x2c-TZVPPall (quadruple zeta from K on) with added diffuse functions, and with no counterpoise correction. Open shells are unrestricted, and so is a singlet where that lowers it. Each species has the spin that is lowest in ωB97M-V, which is the main method. ωB97M(2) is a double hybrid.", "CCSD(T)": "On restricted Hartree–Fock orbitals, in x2c-TZVPPall, plus MP2's change on going to x2c-QZVPPall with added diffuse functions. Hf to Hg instead have cc-pwCVTZ-PP and cc-pwCVQZ-PP, with core potentials. The valence is correlated, with any shells just under it, and the rest is frozen. It isn't extrapolated to a complete basis.", "thermal_terms": "An ideal gas at 1 bar, of rigid rotors with PBE0-D3(BJ)'s unscaled harmonic vibrations. The entropy of modes under about 100 cm⁻¹ is damped by Grimme's formula. Only one conformer counts, so entropies and free energies of floppy molecules are rough. All the methods share these terms, and the spin–orbit shift.", "charges_and_bond_orders": "Intrinsic charges and spin populations come from the DFT code's own form of intrinsic atomic orbitals, and bond orders are Wiberg–Mayer indices in similar orbitals.", "spin_orbit_coupling": "Only degenerate radicals' first-order lowering is counted, from their PBE0 orbitals, or for a free atom from the DFT code's built-in PBE atom."}, "check_against_measurements": "This reaction counts as unchecked, as the check had too few cases like it. On 36 measured main-group bond enthalpies (nearly all to H, halogens or alkyls, and none of them to Ga or In), ωB97M-V is off by a mean of 10 kJ/mol (3.1%), and passes the marks that were set beforehand.", "check_of_the_search": "Of 139 random reactions that were searched again, with 2.5 times the effort and other random starts, 0 of 263 species and 2 of 32 saddles came out over 4 kJ/mol lower. The largest fall in a barrier was 41 kJ/mol (13%). The reaction enthalpies moved by a mean of 0.1 kJ/mol (0.04%). That leaves out 1 whose repeat hadn't ended.", "products_less_reactants": {"enthalpy_at_298_K_kJ_per_mol": {"ωB97M-V": 404.6, "PBE0-D3(BJ)": 399.1, "r²SCAN-D4": 406.9, "ωB97M(2)": 410.4, "CCSD(T)": 401.1}, "agreement": "The 5 values agree on its sign. They span 11 kJ/mol, or 3% of ωB97M-V's.", "its_parts_kJ_per_mol": {"ωB97M-V electronic energy": 420.8, "spin–orbit shift": -12.9, "PBE0-D3(BJ) zero-point energy": -9.5, "heating to 298 K": 6.1}, "PBE0-D3(BJ)_entropy_at_298_K_J_per_mol_K": 99, "ωB97M-V_Gibbs_energy_at_1_bar_kJ_per_mol": {"298 K": 375, "500 K": 354, "700 K": 332}, "D3(BJ)_dispersion's_part_of_PBE0's_value_kJ_per_mol": 2.2}, "the_broken_bond_in_PBE0-D3(BJ)": {"ligand": "OH", "distances_Å": {"Ge–O": 1.783}, "bond_order": 1.06, "relaxed_force_constant_N_per_m": 363, "ligand's_intrinsic_charge_e": -0.39, "ligand's_Bader_charge_e": -0.63, "electronic_energy_to_part_the_unrelaxed_fragments_kJ_per_mol": 415, "their_relaxation_afterwards_kJ_per_mol": {"the rest": 0, "the ligand": 0}}, "ceilings_on_the_rate": {"method": "A rough ceiling, as no path was searched: the equilibrium constant, times the rate at which the two products would rejoin if every collision of hard spheres 5 Å across did so, and at most kT/h. A barrier to rejoining, a change of spin or the need to line up makes the real rate lower, perhaps by powers of ten. It's the forward rate alone, in the high-pressure limit, so a small molecule at a reactor's pressure can be far slower, and a surface far faster. The rates aren't checked against measurements, and an error of 10 kJ/mol changes one 8-fold at 300 °C. The methods share their entropies, whose error can be tenfold too, and isn't in the spread.", "200 °C": {"log10_of_the_rate_per_s": {"ωB97M-V": -29.4, "PBE0-D3(BJ)": -28.8, "r²SCAN-D4": -29.6, "ωB97M(2)": -30.0, "CCSD(T)": -29.0}, "spread_across_methods_in_powers_of_ten": 1.2, "in_ωB97M-V": {"set_by": "the products' parting", "ΔH_kJ_per_mol": 408, "log10_of_the_prefactor_of_exp(−ΔH/RT)_per_s": 15.6}}, "300 °C": {"log10_of_the_rate_per_s": {"ωB97M-V": -21.5, "PBE0-D3(BJ)": -21.0, "r²SCAN-D4": -21.7, "ωB97M(2)": -22.1, "CCSD(T)": -21.2}, "spread_across_methods_in_powers_of_ten": 1.0, "in_ωB97M-V": {"set_by": "the products' parting", "ΔH_kJ_per_mol": 409, "log10_of_the_prefactor_of_exp(−ΔH/RT)_per_s": 15.8}}, "400 °C": {"log10_of_the_rate_per_s": {"ωB97M-V": -16.0, "PBE0-D3(BJ)": -15.6, "r²SCAN-D4": -16.2, "ωB97M(2)": -16.5, "CCSD(T)": -15.8}, "spread_across_methods_in_powers_of_ten": 0.9, "in_ωB97M-V": {"set_by": "the products' parting", "ΔH_kJ_per_mol": 410, "log10_of_the_prefactor_of_exp(−ΔH/RT)_per_s": 15.8}}}, "species": [{"species": "Ge(OH)", "name": "hydroxogermanium", "formula": "HGeO", "spin": "doublet", "⟨S²⟩_in_ωB97M-V": 0.753, "spins_tried": ["doublet", "quartet"], "starts_relaxed": {"by the learned potential": 18, "by DFT, until clearly higher": 6}, "in_PBE0-D3(BJ)": {"bonds_to_the_centre": [{"ligand": "OH", "count": 1, "distances_Å": {"Ge–O": 1.783}, "bond_order": 1.06, "relaxed_force_constant_N_per_m": 363, "ligand's_intrinsic_charge_e": -0.39}], "centre's_charge_e": {"intrinsic": 0.39, "Bader": 0.63}, "centre's_intrinsic_spin_population": 0.98, "dipole_moment_D": 1.25, "highest_filled_level_eV": -4.77, "orbital_gap_eV": 2.38, "zero_point_energy_kJ_per_mol": 32.0, "entropy_at_298_K_J_per_mol_K": 252, "strongest_harmonic_infrared_bands_[cm⁻¹,km/mol]": [[682, 138], [792, 64], [3876, 104]], "atoms_Å": "Ge 0.000 0.000 0.000; O 0.504 -0.034 1.710; H 0.680 -0.909 2.063"}}, {"species": "Ge", "name": "germanium atom", "formula": "Ge", "spin": "triplet", "⟨S²⟩_in_ωB97M-V": 2.003, "spins_tried": ["singlet", "triplet"], "electronic_energies_of_other_low_spins_over_this_one_kJ_per_mol": {"broken-symmetry singlet (a mixture of spins, with ⟨S²⟩ = 1.01 in ωB97M-V)": {"ωB97M-V": 26.8, "PBE0-D3(BJ)": 28.4, "r²SCAN-D4": 23.5, "ωB97M(2)": 31.8}}, "in_PBE0-D3(BJ)": {"centre's_intrinsic_spin_population": 2.0, "dipole_moment_D": 0.0, "highest_filled_level_eV": -5.38, "orbital_gap_eV": 2.08, "zero_point_energy_kJ_per_mol": 0.0, "entropy_at_298_K_J_per_mol_K": 168, "atoms_Å": "Ge 0.000 0.000 0.000"}}, {"species": "OH", "name": "hydroxyl radical", "formula": "HO", "smiles": "[OH]", "spin": "doublet", "⟨S²⟩_in_ωB97M-V": 0.753}], "run_times": ["search over shapes, conformers and spins, with the learned potential OrbMol-v2, 2 runs (2 to 3 atoms): 13 to 14 s each on 4 vCPUs (AMD EPYC, Intel Xeon).", "PBE0-D3(BJ) relaxations and vibrations, in the DFT code, 3 runs (1 to 3 atoms): 5 to 146 s each on 4 vCPUs (AMD EPYC).", "single points in four functionals, with PBE0's charges and bond orders, in the DFT code, 4 runs (1 to 3 atoms): 8 to 45 s each on 4 vCPUs (AMD EPYC).", "CCSD(T) in a triple-zeta basis, and MP2 in a quadruple-zeta one, in the DFT code, 3 runs (1 to 3 atoms): 3 to 29 s each on 4 vCPUs (AMD EPYC).", "PBE0-D3(BJ) single points of the two unrelaxed fragments, in the DFT code (1 atoms): 6 s on 4 vCPUs (AMD EPYC)."]}